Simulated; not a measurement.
{"formula": "RbPSe6", "space_group": "Pca2_1", "property": "relaxed structure and ground state", "method": {"name": "vdW-DF3-opt2", "program": "VASP 6.6.1", "in_general": "The crystal is relaxed with density functional theory in VASP, a plane-wave PAW code, using vdW-DF3-opt2, a nonlocal van der Waals functional, with spin. DFT starts from a learned potential's guess (PET-MAD or PET-OMat) where that lies near the starting structure, and from the starting structure too where the guess goes far. A few collinear magnetic orders are tried wherever a moment survives, and the relaxation keeps the starting symmetry unless such an order lowers it. All this is at 0 K, for perfectly ordered crystals, without zero-point energy, spin–orbit coupling or a Hubbard U. VASP gives the energies, forces and stresses, and our own optimiser moves the atoms and the cell, with the stress corrected for the finite cutoff."}, "values": {"volume_Å3_per_atom": 27.94, "density_g_per_cm3": 4.39, "formation_energy_eV_per_atom": -0.329, "band_gap_eV": 1.57, "least_direct_gap_eV": 1.63, "magnetic_order": "none"}, "structure": {"cell": {"a": 11.812, "b": 6.762, "c": 11.193}, "sites": [["Rb", "4a", 0.1305, 0.1814, 0], ["P", "4a", 0.1707, 0.7686, 0.3073], ["Se", "4a", 0.0888, 0.6673, 0.1277], ["Se", "4a", 0.1021, 0.2665, 0.6884], ["Se", "4a", 0.1275, 0.0822, 0.338], ["Se", "4a", 0.1282, 0.9349, 0.6038], ["Se", "4a", 0.1368, 0.5577, 0.4529], ["Se", "4a", 0.1382, 0.7388, 0.7849]], "relaxed_in": "vdW-DF3-opt2", "starting_structure": "a measured one from the Crystallography Open Database", "before_relaxation": {"space_group": "Pca2_1", "cell": {"a": 11.776, "b": 6.858, "c": 11.46}, "sites": [["Rb", "4a", 0.1322, 0.19, 0], ["P", "4a", 0.166, 0.7753, 0.3067], ["Se", "4a", 0.0851, 0.679, 0.1334], ["Se", "4a", 0.103, 0.256, 0.6888], ["Se", "4a", 0.126, 0.0779, 0.3351], ["Se", "4a", 0.1291, 0.9362, 0.6114], ["Se", "4a", 0.1344, 0.5654, 0.4426], ["Se", "4a", 0.1461, 0.7378, 0.7781]]}}, "measured": ["Measured at an unlisted temperature: a = 11.776 Å, b = 6.858 Å and c = 11.460 Å (Chung et al., Inorganic Chemistry, 2004; COD 4310931). The relaxed volume is 3.4% smaller. In the measured cell, the relaxed fractional coordinates put every atom within 0.13 Å of its measured place. One Se atom's nearest Se in the measured crystal lies at 2.35 Å, and in the relaxed one those two lie 2.43 Å apart. Either the calculation or the measurement may be at fault, since published coordinates are often much less sure than the cell."], "notes_on_the_results": {"notes": ["Relaxed RbPSe₆: space group Pca2_1, 32 atoms in the primitive cell, 27.94 Å³ per atom, 4.39 g/cm³", "Neighbours: Rb has 12 Se at 3.36 to 3.97 Å [3 more Se at 4.47 to 4.60 Å]. P has 4 Se at 2.20 to 2.33 Å. Se1 has 1 P at 2.33 Å, 1 Se at 2.40 Å (P–Se–Se 95°) and 2 Rb at 3.62 and 3.79 Å. Se2 and Se4 have 2 Se at 2.40 to 2.45 Å (100 to 101° apart) and 2 Rb at 3.36 to 3.84 Å. Se3 has 1 P at 2.21 Å and 3 Rb (1 at 3.45, 1 at 3.84 and 1 at 3.97 Å). Se5 has 1 P at 2.20 Å and 2 Rb at 3.66 and 3.78 Å. Se6 has 1 P at 2.28 Å, 1 Se at 2.43 Å (P–Se–Se 95°) and 1 Rb at 3.84 Å. The shortest Rb–P distance is 4.18 Å.", "Formation energy: −0.329 eV per atom, from bcc Rb (space group Im-3m), black P (space group Cmce; measured enthalpies usually start from red P or else from white P, which lies higher) and trigonal Se (space group P3_121).", "Magnetism: no moments survive from a start with parallel spins.", "Band gap (vdW-DF3-opt2): 1.57 eV, indirect, from a point near k = (0.5, 0.07, 0.45) to a point near k = (0.29, 0.2, 0). The least direct gap is 1.63 eV, at a point near k = (0.35, 0.13, 0.05). Here k is in the reciprocal axes of the conventional cell."]}, "run_times": {"this_calculation": ["The learned potential PET-MAD, first guess at the structure, which DFT may not use (32 atoms): 13 s on 4 vCPUs (AMD EPYC).", "VASP, vdW-DF3-opt2 single point, 2 runs (32 atoms): 2.6 min (8 k-points, spin-polarised, light settings) and 3.3 min (24 k-points) on 32 vCPUs (AMD EPYC).", "The learned potential PET-OMat, finite-difference Hessian to precondition DFT's relaxation (32 atoms): 12 s on 4 vCPUs (AMD EPYC).", "VASP, vdW-DF3-opt2 relaxation (32 atoms, 8 k-points, 8 steps): 15 min on 32 vCPUs (AMD EPYC).", "VASP, vdW-DF3-opt2 single point with band energies (32 atoms, 12 k-points, bands at 164 k-points): 30 min on 32 vCPUs (Intel Xeon).", "Together these used 27 vCPU-hours."]}}